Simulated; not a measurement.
{"formula": "BaAg2Ga", "space_group": "P6_3/mmc", "property": "relaxed structure and formation energy", "method": {"name": "r²SCAN", "program": "dft", "known_error": "On alloys and other crystals with few anions or none in our tests, it missed measured formation enthalpies by 0.05 eV per atom and volumes by 1.5% on average. Its competing phases and elements may have used any of our builds. Put on one zero, their energies agreed within 0.13 meV per atom in nine of ten, but about one magnetic run in fifty ended in another state."}, "notes": ["The hull is built from a list of measured and predicted phases of these elements, in the same method. Most of those were relaxed by a learned potential and then loosely by DFT, which in a few left the potential's cell as it was.", "In our tests the cohesive energies of 22 transition metals missed by 0.4 eV per atom on average, and a compound carries its elements' errors in proportion.", "The states at the Fermi level are averaged over about 0.1 eV.", "The formation energy is relative to bcc Ba, fcc Ag and α-Ga."], "caution": "Some of these results are doubtful; see the notes after them.", "structure": {"cell": {"a": 4.612, "c": 11.542}, "sites": [["Ba", "2c", "1/3", "2/3", 0.25], ["Ag", "4f", "1/3", "2/3", 0.544], ["Ga", "2a", 0, 0, 0]], "relaxed_in": "r²SCAN", "before_relaxation": {"source": "a guess, made by putting other elements into a known structure and scaling its cell", "space_group": "P6_3/mmc", "cell": {"a": 5.057, "c": 9.811}, "sites": [["Ba", "2c", "1/3", "2/3", 0.25], ["Ag", "4f", "1/3", "2/3", 0.5884], ["Ga", "2a", 0, 0, 0]]}}, "values": {"formation_energy_eV_per_atom": -0.267, "energy_above_hull_meV_per_atom": 68, "cohesive_energy_eV_per_atom": 2.92, "band_gap_eV": 0.0, "states_at_fermi_level_per_eV_per_atom": 0.52, "unenhanced_sommerfeld_coefficient_mJ_per_K2_per_mol_of_atoms": 1.23, "density_g_per_cm3": 6.6, "volume_Å3_per_atom": 26.58, "magnetic_order": "none", "dimensions_of_bonding": 3, "is_polar": false, "nearest_neighbours_Å": {"Ag–Ga": 2.71, "Ba–Ag": 3.39}, "neighbours": {"Ba": "8 Ag (2 at 3.39 and 6 at 3.57 Å) and 6 Ga at 3.93 Å", "Ag": "3 Ga at 2.71 Å, 3 Ag at 2.85 Å and 4 Ba (1 at 3.39 and 3 at 3.57 Å)", "Ga": "6 Ag at 2.71 Å and 6 Ba at 3.93 Å [icosahedron]"}, "lowest_mixture_of_other_formulas": [{"formula": "BaAg5", "space_group": "P6/mmm", "share_of_atoms": 0.5, "formation_energy_eV_per_atom": -0.164, "structure_is_from": "the Materials Project"}, {"formula": "BaGa2", "space_group": "P6/mmm", "share_of_atoms": 0.375, "formation_energy_eV_per_atom": -0.577, "structure_is_from": "the Materials Project"}, {"formula": "BaAg2", "space_group": "P6/mmm", "share_of_atoms": 0.125, "formation_energy_eV_per_atom": -0.291, "structure_is_from": "the Materials Project"}], "energy_above_that_mixture_meV_per_atom": 68}, "notes_on_the_results": {"notes": ["DFT reaches this structure both by itself and after a learned potential has taken the relaxation's first steps. No distortion of lower symmetry was looked for, except any that an order of spins or orbitals brings, so the crystal may be unstable against one.", "The crystal's relaxation moved far from the starting structure.", "The BaAg₂ in the mixture lies 7 meV per atom below a measured form, which is in space group Imma (COD 2009180).", "Another structure of this formula, one built by analogy with a form of BaCu₂Ga, in space group R-3m, lies 1 meV per atom below the crystal, which counts as a tie, and has nearly the same volume.", "No lower state came from starting with parallel or opposed spins. The first, coarse run had moments, which died in the relaxation."]}, "run_times": {"relaxation_and_ground_state": ["The learned potential PET-MAD, first guess at the structure, which DFT may not use (8 atoms): 14 s on 4 vCPUs (AMD EPYC).", "r²SCAN single point, 10 runs: from 7 s (8 atoms, 192 k-points, light settings) to 44 s (16 atoms, 128 k-points, spin-polarised, light settings) on 4 vCPUs (AMD EPYC), summing to 2.3 min.", "r²SCAN single point, 2 runs (16 atoms, 96 k-points, spin-polarised, light settings): 11 to 16 s each on 16 vCPUs (AMD EPYC).", "r²SCAN relaxation, 2 runs (8 atoms, 256 k-points, spin-polarised, 4 steps): 8 to 9 s each on 16 vCPUs (AMD EPYC).", "r²SCAN relaxation, 2 runs (8 atoms): 10 s (108 k-points, 3 steps) and 15 s (81 k-points, 8 steps) on 4 vCPUs (AMD EPYC).", "r²SCAN single point with band energies (8 atoms, 324 k-points, bands at 104 k-points): 23 s on 4 vCPUs (AMD EPYC).", "Together these used 25 vCPU-minutes."]}}